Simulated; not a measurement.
{"formula": "YNiSb", "space_group": "F-43m", "property": "point defect", "of": {"defect": "Sn on Sb's site"}, "method": {"name": "r²SCAN supercell at one k-point, searched from several starting structures in PBEsol, corrected for its size, and set against HSE06's band edges", "program": "VASP 6.6.1, with our DFT code for the band edges and the permittivity, and pydefect 0.10.1 for the correction", "known_error": "Twenty-four acceptors' levels were 0.26 eV from measured ones on average, and mostly too deep; formation energies were 0.5 eV off for Schottky and Frenkel pairs, nearly all in halides, and a like calculation of neutral oxygen vacancies was 0.8 eV off."}, "notes": ["Charges from +1 to −1 were calculated, in a supercell of 48 atoms whose images lie 11.0 Å apart. There, at one mean-value k-point, away from Γ, VASP relaxed eight defect structures with PBEsol, and then, with r²SCAN, the best at each charge that the defect held. A relaxation stops, often at its first step in the second functional, once it is predicted to gain under 4 meV more in the first or 8 meV in the second, and that gain is counted. One that runs out of steps may have up to 50 meV left. The size correction (after Kumagai and Oba) uses a static permittivity of 19.7.", "This method can miss carriers that trap themselves on low-spin Co in its oxides, so it may miss one on Ni here, and a shallow level may in truth be deep.", "Only the nearest neighbours are listed, so longer bonds may be left out."], "caution": "The crystal's structure or ground state is in some doubt; see the notes after the results.", "values": {"host_band_gap_eV": 0.44, "stable_charges": [0, -1], "transition_levels": [{"charges": "0/-1", "above_valence_band_eV": 0.02, "below_conduction_band_eV": 0.42, "kind": "shallow acceptor"}], "formation_energy_with_fermi_level_at_valence_band_top_eV": {"0": 0.05, "-1": 0.07}, "formation_energy_with_fermi_level_in_mid_gap_eV": -0.15, "growth_for_these_energies": {"favours_the_defect": "most", "chemical_potentials_from_elements_at_0_K_eV": {"Sn": -0.29, "Sb": -1.14}, "in_equilibrium_with": ["solid YNiSn from the Materials Project"]}}, "structure": {"cell": {"a": 6.33}, "sites": [["Y", "4a", 0, 0, 0], ["Ni", "4c", 0.25, 0.25, 0.25], ["Sb", "4b", 0.5, 0.5, 0.5]], "relaxed_in": "r²SCAN", "starting_structure": "a measured one from the Crystallography Open Database"}, "ground_state": {"method": "r²SCAN", "program": "our DFT code", "energy_above_hull_meV_per_atom": 0, "magnetic_order": "none"}, "notes_on_the_results": {"notes": ["Aligned by the mean electrostatic potential, HSE06's valence-band top lies 0.12 eV below r²SCAN's, and its conduction-band bottom 0.06 eV below r²SCAN's, whose gap is 0.38 eV with the supercell's settings. These values leave out spin–orbit coupling, which narrows the ground state's gap by 0.04 eV. Unless it is said below, a deep level stays put while those edges move, so its depth changes by that edge's shift.", "The level (0/−1) is shallow: no deeper state of its hole was found by a search that began in PBEsol, and a hydrogen-like model with a calculated band mass of 0.49 free-electron masses binds it by roughly 0.017 eV.", "At a charge of −1, it has 4 Ni at 2.77 Å and 6 Y at 3.15 Å, where Sb had 4 Ni at 2.74 Å and 6 Y at 3.17 Å.", "With the Fermi level less than 0.37 eV below the conduction-band bottom its energy is below zero, so it would form until it had pushed the Fermi level back.", "The remaining notes are on the crystal's structure and ground state.", "Without spin–orbit coupling, a narrow gap in r²SCAN of a compound of Sb, Te, Hg or Tl can be too wide as well as too narrow."]}, "run_times": {"this_property": ["Our DFT code, r²SCAN single point (3 atoms, 5×5×5 k-mesh): 6 s on 4 vCPUs (AMD EPYC).", "Our DFT code, HSE06 single point with band energies (3 atoms, 6×6×6 k-mesh, bands at 1 k-point): 15 s on 16 vCPUs (AMD EPYC).", "Our DFT code, r²SCAN single point with band energies (3 atoms, 7×7×7 k-mesh, bands at 4 k-points): 5 s on 4 vCPUs (AMD EPYC).", "Our DFT code, r²SCAN DFPT Γ-point phonons, permittivity and Born charges with their ground state (3 atoms, 7×7×7 k-mesh, further k-points of its own for the field's response): 22 s on 4 vCPUs (AMD EPYC).", "pydefect, finite-size charge corrections, 7 runs: 2 to 3 s each on 4 vCPUs (AMD EPYC), summing to 16 s.", "Its runs, timed or not, include those on the perfect crystal, and any on an element, but not those behind its hull of competing phases."]}}